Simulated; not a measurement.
{"formula": "Ra2YCo3O7", "space_group": "P2/m", "property": "plasma frequency and Fermi velocity", "method": {"name": "r²SCAN+U (U = 2.3 eV on Co)", "program": "The DFT code and BoltzTraP2 26.3.1", "known_error": "In our tests on 28 metals, its plasma frequencies missed the measured ones by 13% in the median and were mostly too high, most of all in the magnets Fe and FeSn, at 1.7 and 2.6 times the measured."}, "notes": ["BoltzTraP2 interpolated the bands from 1540 irreducible k-points. The sums over the Fermi surface are at 300 K, without spin–orbit coupling. The plasma frequency is Drude's, unscreened. All electrons are taken to have one mean free path λ, which isn't calculated. Correlations that make electrons heavier are left out.", "These figures depend on the U, and this method can leave a real Mott insulator metallic.", "These are the figures of the magnetic order that is given, and can change much with that order.", "The remaining notes are on the crystal's structure and ground state.", "Nearly all the compounds of Ra from which the hull is built are copies of like elements' compounds, so a missing competing phase is likelier than usual.", "r²SCAN+U can choose the wrong magnetic order, or give one to a crystal that really has none.", "With a U, an order of the d orbitals can distort a crystal far more than it really does."], "caution": "Some of these results are doubtful; see the notes after them.", "structure": {"cell": {"a": 3.969, "b": 3.945, "c": 11.604, "beta": 90.42}, "sites": [["Ra", "2m", 0.0086, 0, 0.3178], ["Y", "1a", 0, 0, 0], ["Co", "1h", 0.5, 0.5, 0.5], ["Co", "2n", 0.4971, 0.5, 0.849], ["O", "1f", 0, 0.5, 0.5], ["O", "2m", 0.4974, 0, 0.8785], ["O", "2n", 0.0024, 0.5, 0.1207], ["O", "2n", 0.4949, 0.5, 0.6615]], "relaxed_in": "r²SCAN+U (U = 2.3 eV on Co)", "starting_structure": "a guess, made by putting other elements into another crystal's structure, with its cell estimated from like compounds, by learned potentials and a fit to DFT's volumes"}, "values": {"plasma_frequency_eV": 2.12, "rms_fermi_velocity_1e5_m_per_s": 5.98, "resistivity_times_mean_free_path_1e-16_ohm_m2": 65.5, "lowest_plasma_frequency_eV": 0.07, "highest_plasma_frequency_eV": 3.05, "resistivity_times_mean_free_path_along_best_axis_1e-16_ohm_m2": 31.8, "resistivity_times_mean_free_path_along_worst_axis_1e-16_ohm_m2": null, "spin_polarisation_of_current_percent": 38}, "ground_state": {"method": "r²SCAN+U", "program": "dft", "energy_above_hull_meV_per_atom": 63, "magnetic_order": "ferrimagnetic", "kind_of_order_is_decided_in_this_method": false}, "notes_on_the_results": {"notes": ["The plasma frequency is 3.05 eV along a, 2.03 along b and 0.07 along c, with a root mean square of 2.12.", "The resistivity times λ is 31.8 × 10⁻¹⁶ Ω m² along a, 69.8 along b and 55000 along c, with a harmonic mean of 65.5. A product of over 999 isn't given as a value, since it is only rough, and the k-mesh's noise can make it far too low.", "The mean plasma frequency is 1.76 eV for the majority spin and 1.18 eV for the minority spin, which add in squares. In these sums the two spins have 0.05 and 0.02 states per eV and atom, with root-mean-square velocities of 6.03 and 5.87 × 10⁵ m/s. With one relaxation time, the current's spin polarisation is 38%, in favour of the majority spin.", "A plasma frequency under 0.2 eV may be mostly the k-mesh's noise.", "The remaining notes are on the crystal's structure and ground state.", "The crystal's structure is within 0.1 Å of space group Pmmm.", "The crystal's relaxation began in space group Pmmm with 13 atoms in the primitive cell, and didn't keep that symmetry.", "The magnetic order is undecided, since the lowest states are too close to rank with confidence.", "The crystal comes out as a metal with its U, which suits insulators: a U favours moments, and an order of charges or orbitals that would open a gap can be missed."]}, "run_times": {"this_property": ["r²SCAN+U single point with band energies, 7 runs (13 atoms, 560 k-points, spin-polarised): from 7.4 min (bands at 320 k-points) to 15 min (bands at 513 k-points) on 16 vCPUs (Intel Xeon), summing to 81 min.", "BoltzTraP2, band interpolation and Boltzmann transport, 3 runs (13 atoms, 3 bands): from 4 s (196 irreducible k-points) to 11 s (1,540 irreducible k-points) on 4 vCPUs (AMD EPYC), summing to 20 s.", "Together these used 22 vCPU-hours."]}}